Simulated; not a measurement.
{"material": "amorphous Y₃₆Zr₃₅La₂₉ oxide", "nominal_atomic_percent": {"La": 10.84, "O": 62.62, "Y": 13.46, "Zr": 13.08}, "how_its_cells_were_made": "The learned potential PET-MAD-S 1.6 cooled 6 melts of about 99 atoms (starting temperature 4100 to 4500 K) at 90 to 290 K/ps, with its pressure corrected to DFT's, to 45% of their starting temperature, and then to 300 K in a few ps. VASP, in r²SCAN+rVV10 without spin, then relaxed each glass's atoms and volume at 0 K. Springs kept the hot anions from pairing. So fast a quench leaves more disorder than a real glass has, and the composition may really crystallise or unmix.", "cell": "Number 3 of 6. One cell's values scatter about the glass's.", "atoms_in_the_cell": {"La": 11, "O": 62, "Y": 13, "Zr": 13}, "structure": {"method": "A learned potential's quench, last relaxed in r²SCAN+rVV10 by our DFT code.", "cubic_cell_side_angstrom": 11.285, "positions_angstrom": {"La": [[8.33, 8.29, 0.83], [7.68, 4.74, 11.12], [10.9, 4.61, 9.56], [7.25, 10.99, 6.81], [4.56, 7.12, 10.11], [7.51, 0.94, 0.58], [9.27, 1.46, 4.04], [4.77, 7.99, 6.27], [4.79, 2.62, 9.85], [3.04, 0.04, 0.52], [3.75, 0.88, 6.57]], "O": [[0.12, 1.09, 5.24], [8.76, 6.03, 1.39], [10.62, 1.03, 8.63], [3.72, 9.48, 10.27], [0.2, 6.0, 7.38], [8.16, 1.78, 6.25], [4.21, 0.49, 2.64], [0.46, 5.18, 1.45], [5.99, 6.43, 0.57], [10.84, 8.59, 0.74], [9.57, 11.17, 0.44], [10.08, 3.64, 7.6], [9.97, 6.51, 4.54], [9.36, 7.48, 7.04], [4.17, 4.79, 8.96], [5.38, 4.12, 3.78], [9.28, 3.01, 10.51], [2.89, 7.65, 4.84], [0.96, 3.07, 10.76], [2.38, 10.67, 4.89], [10.1, 3.75, 4.77], [5.62, 0.67, 5.28], [8.12, 0.23, 9.4], [4.97, 9.19, 4.04], [6.84, 1.59, 3.04], [0.79, 0.4, 10.82], [1.35, 2.26, 2.18], [2.52, 2.35, 4.88], [7.09, 8.58, 6.57], [6.8, 3.64, 8.89], [1.6, 3.28, 8.06], [9.4, 2.88, 2.14], [1.74, 4.96, 5.49], [0.71, 6.71, 9.92], [5.68, 0.93, 8.26], [11.0, 9.39, 4.67], [4.23, 5.63, 6.24], [3.2, 7.48, 8.16], [8.86, 6.12, 9.27], [6.9, 10.25, 1.7], [9.13, 8.8, 2.84], [3.43, 8.01, 1.74], [1.02, 7.94, 2.97], [4.41, 9.99, 7.54], [3.5, 2.52, 0.54], [1.77, 10.42, 2.33], [3.08, 5.65, 0.42], [9.21, 8.78, 9.54], [6.47, 8.9, 9.6], [10.89, 0.35, 2.78], [0.35, 9.51, 9.24], [7.24, 4.69, 6.15], [9.58, 10.25, 6.84], [6.23, 3.07, 0.52], [3.18, 0.82, 9.38], [7.83, 10.59, 4.52], [4.76, 3.15, 6.38], [1.6, 0.14, 7.5], [0.85, 8.62, 6.94], [3.16, 4.4, 2.79], [5.36, 0.45, 11.03], [6.09, 6.62, 8.25]], "Y": [[8.92, 8.66, 5.06], [2.4, 9.51, 8.49], [4.47, 6.15, 2.06], [8.61, 2.25, 8.46], [0.47, 3.14, 6.09], [10.83, 1.79, 0.86], [0.75, 7.19, 5.17], [6.54, 2.75, 5.13], [9.35, 5.29, 6.33], [4.94, 2.56, 2.21], [10.01, 4.97, 2.81], [2.44, 5.48, 7.7], [1.26, 7.16, 0.85]], "Zr": [[1.53, 0.82, 3.66], [5.33, 10.56, 9.43], [1.27, 1.51, 9.17], [10.99, 9.52, 2.5], [5.75, 4.76, 7.52], [10.9, 7.75, 8.51], [10.05, 10.7, 9.83], [7.8, 7.74, 8.38], [6.07, 10.86, 3.44], [3.53, 4.17, 4.87], [0.15, 10.53, 6.32], [2.98, 9.08, 3.46], [2.07, 3.9, 1.08]]}}, "density": {"method": "The volume that VASP's r²SCAN+rVV10 gave after the learned potential's quench.", "known_error": "It was 4% from the measured density (root mean square) in 45 oxide glasses and dense films.", "g_per_cm3": 5.62}, "thermal_conductivity": {"method": "Calculated by the harmonic theory of Allen and Feldman, in r²SCAN+rVV10 without spin, by our plane-wave PAW DFT code. That relaxed the cell's atoms again at its volume, to 0.003 eV/Å, and found its force constants by perturbation theory, at 500 eV and Γ. They were interpolated to 4×4×4 wavevectors, with the long-ranged forces of the Born charges. A mode's diffusivity sums its couplings to the others by the heat flux, and we gave that sum's delta function a Gaussian's standard deviation of 1 meV, which is four spacings of the lower half of the modes. The modes have Bose–Einstein statistics, and the structure is frozen at every temperature. Anharmonicity, the long free paths of sound waves, any electrons' heat and a film's interfaces are left out.", "known_error": "It usually reads low, and it failed its check on films. For about 55 bulk oxide glasses at room temperature, it gave a median 0.8 of the measured value, and 0.65 to 1.1 for eight in ten. About a quarter of those were measured as diffusivities, which we multiplied by our own heat capacities. For 19 oxide and nitride films the median was 0.8 too, but that range was 0.5 to 1.6, and it predicted the changes between one laboratory's films no better than assuming none. In–Zn and In–Ga–Zn oxides read 0.45 to 0.75, and no oxide of Hf or Zr could be checked. Other temperatures are nearly unchecked, and the cold values can be much lower still, as Si₃N₄'s was at 100 K.", "at_300_k_w_per_m_k": 0.821, "along_x_y_and_z_at_300_k_w_per_m_k": [0.835, 0.852, 0.776], "by_temperature_w_per_m_k": {"100 K": 0.432, "150 K": 0.592, "200 K": 0.701, "250 K": 0.773, "300 K": 0.821, "400 K": 0.878, "500 K": 0.908, "600 K": 0.925}}, "dielectric_response": {"method": "Perturbation theory in r²SCAN+rVV10 by our DFT code, on a shifted 2×2×2 mesh, with the ions' part from the harmonic modes at Γ. One soft mode can dominate that part in a cell.", "known_error": "These weren't themselves checked against measurements. In 356 oxide cells both constants were a median 2% above those of a method in VASP, whose static constant erred by about 25% against measured oxides. That one was 1.6 to 1.8 times too high for five of nine films with much La or Zr, and only 0.4 to 0.6 of the four highest measured constants, those of Nb₂O₅, SrTa₂O₆, LaLuO₃ and a bismuth borate.", "electronic_dielectric_constant": 4.26, "static_dielectric_constant": 21.6, "mean_born_charges_e": {"La": 4.14, "O": -2.55, "Y": 3.74, "Zr": 4.9}}, "notes_on_the_results": {"remarks": ["1 of the 6 melts showed Bragg peaks at first, and ended amorphous only when cooled again, faster."]}, "run_times": ["r²SCAN+rVV10 relaxation, perturbation theory with a field and Allen–Feldman sums in our DFT code (99 atoms): 1,154 s on 16 vCPUs (AMD EPYC)."]}